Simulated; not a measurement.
{"formula": "CaSc3Rh4", "space_group": "R-3m", "property": "surface energy and work function", "of": {"face": "(0 1 -1 2)", "termination": "half a plane of Sc, with 2 Rh at 0.93 Å beneath it as cut"}, "method": {"name": "r²SCAN on a slab", "program": "dft", "known_error": "In our r²SCAN tests, work functions were 0.2 eV too low on average and up to 0.7 (37 faces of 16 crystals), and five elements' mean surface energies within 21% of measurement; compounds' are untested."}, "notes": ["The surface stress is rough: in our test on one face of a metal, it went from 0.8 to 1.9 N/m with the mesh and the thickness.", "The cut leaves half of one plane on each side, and a face that ends in a whole plane can have very different values.", "The cut breaks 27.3 Sc–Rh (2.78 to 2.95 Å), 10.9 Ca–Sc (3.26 Å), 10.9 Rh–Rh (3.15 to 3.24 Å), 5.5 Ca–Rh (2.85 Å) and 5.5 Sc–Sc (3.24 Å) bonds per nm², for the two new faces together.", "The slab is bare and stoichiometric. A learned potential (PET-OMat) chose its cut and starting positions, from which r²SCAN relaxed it. A reconstruction may have been missed, and no other thickness was tried."], "structure": {"cell": {"a": 4.587, "c": 22.587}, "sites": [["Ca", "3a", 0, 0, 0], ["Sc", "3b", 0, 0, 0.5], ["Sc", "6c", 0, 0, 0.249], ["Rh", "6c", 0, 0, 0.1288], ["Rh", "6c", 0, 0, 0.3798]], "relaxed_in": "r²SCAN", "starting_structure": "a calculated one from the Alexandria database", "slab": {"atoms": 24, "thickness_A": 11.2, "surface_cell": {"a": 4.59, "b": 7.98, "gamma": 90.0}}}, "values": {"surface_energy_J_per_m2": 1.75, "work_function_eV": 3.25, "tensile_surface_stress_averaged_over_directions_N_per_m": 0.5, "outer_atoms_move_out_from_slab_middle_A": {"Sc": -0.2}}, "ground_state": {"method": "r²SCAN", "program": "dft", "energy_above_hull_meV_per_atom": 34, "magnetic_order": "none"}, "notes_on_the_results": {"notes": ["Another cut of this face gives 1.78 J/m², as the mean of its two sides."]}, "run_times": {"this_property": ["The learned potential PET-OMat, first guess at the structure, which DFT may not use (8 atoms): 14 s on 4 vCPUs (AMD EPYC).", "The learned potential PET-OMat, screening and relaxations of candidate slabs, 3 runs (at most 112 atoms): from 44 s (1 face) to 2.4 min (15 faces) on 16 vCPUs (AMD EPYC), summing to 4.1 min.", "r²SCAN relaxation in a fixed cell, 6 runs (cell with vacuum): from 10 s (16 atoms, 64 k-points, 4 steps) to 60 s (48 atoms, 24 k-points, 5 steps) on 16 vCPUs (AMD EPYC), summing to 3.3 min.", "r²SCAN single point, 3 runs: from 71 s (16 atoms, 144 k-points, cell with vacuum) to 2.7 min (8 atoms, 1,428 k-points) on 4 vCPUs (Intel Xeon), summing to 5.3 min.", "r²SCAN single point, 8 runs: from 22 s (8 atoms, 1,512 k-points) to 96 s (24 atoms, 84 k-points, cell with vacuum) on 16 vCPUs, summing to 6.1 min.", "Together these used 4.0 vCPU-hours.", "These runs were for 6 cuts of its faces together."]}}